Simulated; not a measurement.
{"formula": "Na3GaSe3", "space_group": "P2_1/c", "property": "band gap", "method": {"name": "HSE06, without phonons or spin–orbit coupling, but for the values that name the coupling", "program": "dft", "known_error": "In our tests on 150 semiconductors to which it gave 1 to 4 eV, HSE06 missed the measured gap by 0.3 eV on average, and was up to about 1 eV too narrow in ionic ones."}, "notes": ["HSE06's band edges were sought on its k-mesh, at points where the ground state's bands lie at or near their edges, and where its own levels pointed to a narrower gap. So a place that symmetry doesn't fix is usually taken from those bands, and is only rough.", "Coordinates of k are in the reciprocal axes of the conventional cell."], "values": {"band_gap_eV": 3.23, "gap_type": "indirect", "valence_top_at": "near k = (0.39, 0, −0.31)", "conduction_bottom_at": "Γ", "least_direct_gap_eV": 3.28, "least_direct_gap_at": "Γ", "band_gap_with_spin_orbit_eV": 3.19}, "structure": {"cell": {"a": 7.422, "b": 7.156, "c": 14.937, "beta": 118.9}, "sites": [["Na", "4e", 0.0603, 0.0292, 0.2836], ["Na", "4e", 0.2762, -0.0019, 0.1071], ["Na", "4e", 0.3142, 0.4975, 0.0996], ["Ga", "4e", 0.3311, 0.6425, 0.4162], ["Se", "4e", 0.0425, 0.7421, 0.9252], ["Se", "4e", 0.3437, 0.7423, 0.2686], ["Se", "4e", 0.3496, 0.203, 0.9282]], "relaxed_in": "r²SCAN+rVV10", "starting_structure": "a calculated one from the Materials Project"}, "ground_state": {"method": "r²SCAN+rVV10", "program": "dft", "energy_above_hull_meV_per_atom": 0, "band_gap_eV": 2.8, "magnetic_order": "none"}, "notes_on_the_results": {"notes": ["The gap with spin–orbit coupling is HSE06's, less the 0.04 eV that the coupling takes from the gap in r²SCAN on this structure.", "In r²SCAN the coupling makes the gap direct."]}, "run_times": {"this_property": ["HSE06 single point with band energies (28 atoms, 18 k-points, bands at 5 k-points): 8.2 min on 32 vCPUs (Intel Xeon).", "r²SCAN single point (28 atoms, 18 k-points): 44 s on 4 vCPUs (Intel Xeon).", "r²SCAN single point (28 atoms, 60 k-points): 30 s on 16 vCPUs (AMD EPYC).", "r²SCAN single point with band energies, 2 runs (28 atoms, 18 k-points): 34 s (bands at 22 k-points) and 44 s (bands at 43 k-points) on 16 vCPUs (AMD EPYC).", "r²SCAN+SOC single point with band energies (28 atoms, 18 k-points, with a search for the band edges): 36 min on 16 vCPUs (AMD EPYC).", "Together these used 15 vCPU-hours.", "Of these, the runs added for a study of the band edges with spin–orbit coupling used 10 vCPU-hours."]}}